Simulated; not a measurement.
{"formula": "InGeSbO6", "space_group": "P4_2nm", "property": "lattice thermal conductivity", "of": {"temperature_K": 600}, "method": {"name": "the phonons' Boltzmann equation with three-phonon, four-phonon and isotope scattering, and wave-like tunnelling between branches, on forces from r²SCAN", "program": "The DFT code, phono3py 4.13 and FourPhonon 1.3, with our own scripts for the force constants", "known_error": "In our test of r²SCAN near 300 K on 44 crystals that are bonded in three dimensions, it lay typically 13% above single crystals' measured values and 50% above polycrystals', and one in ten was off by a factor of 2."}, "notes": ["The crystal is taken as perfectly ordered, and any mixing of its elements on one kind of site, as in a solid solution, would usually lower the conductivity, and greatly if their masses differ widely.", "The conductivity is a mean over directions, for the perfect lattice as it is at 0 K, whether or not that survives to this temperature.", "The force constants were fitted to the forces in 78 randomly displaced supercells, with Born charges found by perturbation theory with r²SCAN.", "The strongest bonds set the cubic forces' share, which says little of a loosely held atom.", "The carriers' medians are weighted by the heat that each mode carries, and that of the free path needn't be the product of the other two. These medians follow whichever modes still carry the heat, so more scattering can raise them.", "Branches are counted from the lowest at each wavevector.", "The phonons' mesh has 405 wavevectors, and a listed mode's share of the heat is that of all its equivalent wavevectors together. The modes nearest Γ also stand for the longer waves that the mesh misses, so their shares, and those of the lowest frequencies, depend on the mesh.", "Tunnelling between branches is in the conductivity, and is left out of the shares of the heat and of the medians.", "Wavevectors q are in the reciprocal axes of the conventional cell.", "The values leave out spin–orbit coupling.", "The remaining notes are on the crystal's structure and ground state.", "The gap of an oxide of Zn, Cd, In or tetravalent Sn in r²SCAN is often half the real one."], "values": {"conductivity_W_per_m_K": 8.7, "conductivity_by_axis_W_per_m_K": {"a": 8.3, "b": 8.3, "c": 9.3}, "isotopically_pure_conductivity_W_per_m_K": 8.7, "conductivity_in_100_nm_grains_W_per_m_K": 6.3, "frequency_below_which_heat_is_carried_in_100_nm_grains_cm-1": {"50%": 111, "90%": 254}, "percent_of_heat_by_the_lowest_three_branches_in_100_nm_grains": 52, "lattice_thermal_diffusivity_mm2_per_s": 2.6, "isochoric_heat_capacity_MJ_per_m3_K": 3.38, "heat_carriers": {"median_free_path_nm": 24, "median_speed_km_per_s": 3.7, "median_lifetime_ps": 5.8, "percent_of_heat_capacity_that_carries_half_the_heat": 1.0}, "frequency_below_which_heat_is_carried_cm-1": {"50%": 87, "90%": 225}, "percent_of_heat_by_frequency_cm-1": {"0 to 50": 16, "50 to 100": 41, "100 to 150": 21, "150 to 200": 8, "200 to 250": 6, "250 to 300": 3, "over 300": 5}, "percent_of_heat_by_branch": {"1": 25, "2": 17, "3": 21, "4": 6, "5": 6, "6": 2, "7 to 54": 22}, "modes_that_carry_the_most_heat": [{"branch": 3, "at": "q = (1/9, 0, 1/5)", "equivalent_wavevectors": 8, "frequency_cm-1": 77, "speed_km_per_s": 7.0, "lifetime_ps": 13, "percent_of_heat": 5.1}, {"branch": 3, "at": "q = (0, 0, 1/5)", "equivalent_wavevectors": 2, "frequency_cm-1": 60, "speed_km_per_s": 8.2, "lifetime_ps": 33, "percent_of_heat": 4.7}, {"branch": 3, "at": "q = (1/9, 0, 0)", "equivalent_wavevectors": 4, "frequency_cm-1": 51, "speed_km_per_s": 6.3, "lifetime_ps": 18, "percent_of_heat": 3.5}, {"branch": 1, "at": "q = (1/9, 0, 0)", "equivalent_wavevectors": 4, "frequency_cm-1": 30, "speed_km_per_s": 3.7, "lifetime_ps": 50, "percent_of_heat": 3.4}, {"branch": 1, "at": "q = (1/9, 0, 1/5)", "equivalent_wavevectors": 8, "frequency_cm-1": 42, "speed_km_per_s": 3.8, "lifetime_ps": 26, "percent_of_heat": 3.0}, {"branch": 2, "at": "q = (1/9, 1/9, 1/5)", "equivalent_wavevectors": 8, "frequency_cm-1": 60, "speed_km_per_s": 4.6, "lifetime_ps": 14, "percent_of_heat": 2.1}, {"branch": 2, "at": "q = (1/9, 0, 1/5)", "equivalent_wavevectors": 8, "frequency_cm-1": 50, "speed_km_per_s": 4.7, "lifetime_ps": 12, "percent_of_heat": 2.0}, {"branch": 2, "at": "q = (1/9, 0, 0)", "equivalent_wavevectors": 4, "frequency_cm-1": 44, "speed_km_per_s": 5.4, "lifetime_ps": 15, "percent_of_heat": 2.0}], "heat_capacity_weighted_anharmonic_linewidth_percent_of_frequency": 2.6, "cubic_forces_at_classical_thermal_displacements_percent_of_harmonic": 18, "four_phonon_percent_of_heat_carrying_phonons_scattering": 6, "tunnelling_percent_of_conductivity": 8}, "structure": {"cell": {"a": 4.662, "c": 9.251}, "sites": [["In", "2a", 0, 0, 0], ["Ge", "2a", 0, 0, 0.332], ["Sb", "2a", 0, 0, 0.667], ["O", "4c", 0.1801, 0.1801, 0.4937], ["O", "4c", 0.1976, 0.1976, 0.1817], ["O", "4c", 0.2089, 0.2089, 0.8224]], "relaxed_in": "r²SCAN", "starting_structure": "a calculated one from the Alexandria database"}, "ground_state": {"method": "r²SCAN", "program": "dft", "energy_above_hull_meV_per_atom": 46, "magnetic_order": "none"}, "notes_on_the_results": {"notes": ["The conductivity would be 6% higher without four-phonon scattering, and 1% higher in the relaxation-time approximation.", "Our own correction for the longest sound waves, which phono3py's mesh samples poorly, gives 12% of the conductivity.", "The grains' walls are taken to scatter every phonon. The conductivity in grains includes 0.74 W/(m K) of tunnelling, which was calculated again with the walls' scattering added to the modes' widths.", "Tunnelling isn't calculated again for the mean values without four-phonon scattering and with one isotope of each element, but is held at 0.73 W/(m K).", "By the fitted force constants, the lowest optical mode at Γ is 99 cm⁻¹, moving the atoms mostly perpendicular to c, with 72% of its kinetic energy on In and 21% on Sb; and the lowest mode of the waves that double the cell, at Z, is 60 cm⁻¹, moving the atoms mostly perpendicular to c, with 39% of its kinetic energy on In, 27% on Sb, 19% on O and 15% on Ge. A mode can be low because its atoms are heavy, so these shares needn't show which atom is held most loosely.", "A separate calculation of its harmonic spectrum, by frozen waves, found no imaginary mode at its own wavevectors."]}, "run_times": {"this_property": ["Drawing of randomly displaced supercells: 2 s on 4 vCPUs (Intel Xeon).", "r²SCAN single point, 82 runs: from 5 s (54 atoms, 12 k-points) to 46 s (90 atoms, 3×3×3 k-mesh) on 16 vCPUs (AMD EPYC), summing to 21 min.", "r²SCAN DFPT permittivity and Born charges with their ground state (18 atoms, 64 k-points, further k-points of its own for the field's response): 31 s on 16 vCPUs (AMD EPYC).", "phono3py and FourPhonon, phonon Boltzmann transport with three-phonon scattering and randomly sampled four-phonon processes, after a fit of force constants to given forces (18 atoms, 405 three-phonon q-points): 3.6 min on 16 vCPUs (AMD EPYC).", "Together these used 6.7 vCPU-hours."]}}